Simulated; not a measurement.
{"formula": "Cs2TaI6", "space_group": "Fm-3m", "property": "effective masses", "method": {"name": "r²SCAN+rVV10 without spin–orbit coupling or phonons, as the bare bands' conductivity masses, averaged over each edge's carriers at 300 K", "program": "The DFT code and BoltzTraP2 26.3.1", "known_error": "We have no test on magnets, whose masses depend strongly on the functional."}, "notes": ["The distance to the next band is the least at one k-point, among the states within 0.1 eV of the edge.", "The masses are averaged over magnetic domains.", "A density-of-states mass is that of one band with both spins which would hold as many carriers.", "Spin–orbit coupling on its heavy atoms can change the masses markedly.", "The moments are held in their order, which a real crystal may have lost at 300 K. Another order, even of nearly the same energy, can halve or double a heavy mass.", "Coordinates of k are in the reciprocal axes of the conventional cell.", "The remaining notes are on the crystal's structure and ground state.", "Without a U, the gap in r²SCAN+rVV10 of a compound with moments on an open d shell can be several times too narrow.", "The magnetic orders were compared without spin–orbit coupling, which is strong on Ta, and can change which is lowest.", "r²SCAN+rVV10 can choose the wrong magnetic order, or give one to a crystal that really has none."], "caution": "Some of these results are doubtful; see the notes after them.", "values": {"electron_mass_mₑ": 1.5, "electron_density_of_states_mass_mₑ": 1.5, "effective_density_of_conduction_states_at_300_K_per_cm3": 4.6e+19, "conduction_bottom_at": "Γ", "distance_to_the_next_conduction_band_of_its_spin_eV": 0.0, "distance_to_the_conduction_bottom_of_the_other_spin_eV": 0.44, "hole_mass_mₑ": 2.6, "hole_density_of_states_mass_mₑ": 4.7, "effective_density_of_valence_states_at_300_K_per_cm3": 2.6e+20, "valence_top_at": "near k = (0.92, 0.5, 0)", "distance_to_the_next_valence_band_of_its_spin_eV": 1.3, "distance_to_the_valence_top_of_the_other_spin_eV": 1.26}, "structure": {"cell": {"a": 11.474}, "sites": [["Cs", "8c", 0.25, 0.25, 0.25], ["Ta", "4a", 0, 0, 0], ["I", "24e", 0.2436, 0, 0]], "relaxed_in": "r²SCAN+rVV10", "starting_structure": "a calculated one, made by putting other elements into a structure from the Materials Project or the Crystallography Open Database and relaxing it with the learned potential PET-OMat"}, "ground_state": {"method": "r²SCAN+rVV10", "program": "dft", "energy_above_hull_meV_per_atom": 0, "magnetic_order": "ferromagnetic"}, "notes_on_the_results": {"notes": ["Two bands of one spin meet at the conduction bottom, to within 5 meV.", "The gap of these bands, 0.22 eV, is well under HSE06's, 1.00, so their edges may be other states than the real ones, or have other shapes.", "The remaining notes are on the crystal's structure and ground state.", "A distortion to a lower symmetry strains the crystal by up to 0.5%, which is averaged out in the structure that is given."]}, "run_times": {"this_property": ["r²SCAN+rVV10 single point with band energies, 6 runs (9 atoms, 5×5×5 k-mesh, spin-polarised): from 7 s (bands at 19 k-points) to 78 s (bands at 320 k-points) on 16 vCPUs, summing to 3.3 min.", "BoltzTraP2, band interpolation and Boltzmann transport (9 atoms, 5 bands, 377 irreducible k-points): 4 s on 4 vCPUs (Intel Xeon).", "Together these used 53 vCPU-minutes."]}}